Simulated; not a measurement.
{"formula": "K2UGeO6", "space_group": "P4_2/m", "property": "relaxed structure and formation energy", "method": {"name": "r²SCAN", "program": "dft", "known_error": "On compounds of Pa to Cm in our tests, with or without rVV10, it missed over 50 measured formation enthalpies by 0.07 to 0.08 eV per atom and 147 volumes by 2.2% on average."}, "notes": ["The values with spin–orbit coupling rest on a further run, with no atom moved. All the others leave it out. With Pa to Cm we haven't tested the coupling's effect on the formation energy against measurement, and it can differ much between functionals and between programs.", "The hull is built from a list of measured and predicted phases of these elements, in the same method. Most of those were relaxed by a learned potential and then loosely by DFT, which in a few left the potential's cell as it was.", "In our tests the cohesive energies of Th to Cm missed by up to 1 eV per atom.", "A label such as K1 counts that element's sites, in the structure's order.", "The formation energy is relative to bcc K, α-U, diamond Ge and O₂ molecules.", "Our list of phases has no other structure of this formula, so none was compared.", "Uranium has no stable isotope, so this crystal is radioactive.", "Where empty 5f levels set the gap, that in r²SCAN can be far narrower than a hybrid functional's, and we haven't tested it against measurement.", "With spin–orbit coupling a gap in r²SCAN is usually too narrow, so it needn't be nearer the real one than the gap without."], "caution": "Some of these results are doubtful; see the notes after them.", "structure": {"cell": {"a": 5.772, "c": 9.747}, "sites": [["K", "2c", 0, 0.5, 0], ["K", "2e", 0, 0, 0.25], ["U", "2d", 0, 0.5, 0.5], ["Ge", "2f", 0.5, 0.5, 0.25], ["O", "4j", 0.2056, 0.1197, 0], ["O", "8k", 0.2657, 0.3852, 0.3447]], "relaxed_in": "r²SCAN", "before_relaxation": {"source": "a calculated one from the Open Quantum Materials Database", "space_group": "P4_2/m", "cell": {"a": 5.736, "c": 9.768}, "sites": [["K", "2c", 0, 0.5, 0], ["K", "2e", 0, 0, 0.25], ["U", "2d", 0, 0.5, 0.5], ["Ge", "2f", 0.5, 0.5, 0.25], ["O", "4j", 0.2038, 0.1207, 0], ["O", "8k", 0.2664, 0.3753, 0.3442]]}}, "values": {"formation_energy_eV_per_atom": -2.576, "energy_above_hull_meV_per_atom": 0, "cohesive_energy_eV_per_atom": 5.39, "band_gap_eV": 2.55, "gap_is_direct": false, "least_direct_gap_eV": 2.57, "density_g_per_cm3": 4.96, "volume_Å3_per_atom": 16.23, "magnetic_order": "none", "formation_energy_with_spin_orbit_eV_per_atom": -2.594, "band_gap_with_spin_orbit_eV": 2.28, "least_direct_gap_with_spin_orbit_eV": 2.28, "dimensions_of_bonding": 3, "is_polar": false, "nearest_neighbours_Å": {"Ge–O": 1.77, "U–O": 1.83, "K–O": 2.5}, "neighbours": {"K1": "6 O (2 at 2.50 and 4 at 3.01 Å, the nearest two 180° apart)", "K2": "8 O (4 at 2.80 and 4 at 2.85 Å)", "U": "6 O (2 at 1.83 and 4 at 2.25 Å, the nearest two 180° apart) [UO₆ octahedron, uneven bonds, angles 84 to 96°]", "Ge": "4 O at 1.77 Å [GeO₄ tetrahedron, angles 106 to 117°]", "O1": "1 U at 1.83 Å and 3 K (1 at 2.50 and 2 at 2.80 Å)", "O2": "1 Ge at 1.77 Å, 1 U at 2.25 Å and 2 K at 2.85 and 3.01 Å"}, "shortest_distances_of_other_pairs_Å": {"K–K": 3.78, "K–U": 3.78, "K–Ge": 3.78, "U–Ge": 3.78}, "lowest_mixture_of_other_formulas": [{"formula": "K2Ge4O9", "space_group": "P-3c1", "share_of_atoms": 0.375, "formation_energy_eV_per_atom": -1.929}, {"formula": "K2UO4", "space_group": "I4/mmm", "share_of_atoms": 0.35, "formation_energy_eV_per_atom": -2.853, "structure_is_from": "the Materials Project"}, {"formula": "K2U2O7", "space_group": "P2_1", "share_of_atoms": 0.275, "formation_energy_eV_per_atom": -3.075, "structure_is_from": "the Materials Project"}], "energy_above_that_mixture_meV_per_atom": -9}, "notes_on_the_results": {"notes": ["A learned potential took the relaxation's first steps, and DFT finished it. Its relaxation looked for no distortion of lower symmetry, except any that an order of spins or orbitals brings. A separate calculation of its harmonic phonons, in the same method, gave an imaginary mode. That may mean that the crystal would distort at 0 K. These values are for the structure as given.", "Through its 6 O, U shares corners with 4 Ge. Through its 4 O, Ge shares corners with 4 U. That count leaves out K.", "The relaxed crystal is itself among the listed phases, one from OQMD.", "No moments survive from a start with parallel spins.", "The band gap is indirect, from Z to M. The least direct gap lies at Z."]}, "run_times": {"relaxation_and_ground_state": ["r²SCAN single point, 3 runs (20 atoms): from 7 s (16 k-points) to 33 s (36 k-points, spin-polarised) on 4 vCPUs (AMD EPYC), summing to 65 s.", "r²SCAN relaxation (20 atoms, 36 k-points, 5 steps): 25 s on 16 vCPUs (AMD EPYC).", "r²SCAN single point with band energies (20 atoms, 36 k-points, bands at 48 k-points): 11 s on 16 vCPUs (AMD EPYC).", "r²SCAN single point with band energies (20 atoms, 36 k-points, bands at 19 k-points): 17 s on 4 vCPUs (AMD EPYC).", "r²SCAN+SOC single point with band energies, 2 runs (20 atoms, 16 k-points): 45 s (bands at 12 k-points) and 5.0 min (with a search for the band edges over many further k-points) on 16 vCPUs (AMD EPYC).", "Together these used 1.8 vCPU-hours."]}}